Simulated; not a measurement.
{"material": "amorphous SiO₂/largely crystalline HfO₂ with an oxide layer of 50% Ba and 50% Dy", "family": "dipole layers between amorphous silica and largely crystalline hafnia", "design": {"dopant": "Dy", "codopant": "Ba", "share": 50}, "added_cations_1e14_per_cm2": {"Ba": 3.63, "Dy": 3.63}, "method": "Learned potentials made this structure. NEP89 quenched the two films, and PET-MAD relaxed them, and then, with every mass set to 25 u, melted the middle of the stack at 5000 K, held it at 3200 K for 4.5 ps, cooled it to 1400 K in 9 ps and then to 100 K, and relaxed it. r²SCAN in our DFT code at 500 eV (PAW, Γ point, dipole correction) then relaxed it for up to 12 steps, towards 0.12 eV/Å. Atoms tagged 0 stayed where the potentials put them, and those tagged 2 moved as one body. The undoped stacks' and crystalline oxides' values were calculated beforehand in our DFT code, with the same PAW files. A threshold shift is the vacuum step of a blank, which is the same stack with a layer of HfO₂, less this stack's. The learned potential is poor for open 4f shells, so it melted Y in place of Dy, and only the DFT relaxation tells the two apart. There Dy is trivalent, with its 4f electrons held in the core, so their levels are left out of the gap.", "check_against_measurements": {"summary": "This method missed its check against measured shifts twice. At first, against the stack with no layer, only three of La, Al, Y, Mg and Sc had the right sign, where four were asked. The blank was brought in after that, and Ti, Ta, Sr and three lanthanides were tried, the last with Y standing in for them in the melt. Differences between layers were then 0.32 V off (root mean square), where 0.25 was allowed and predicting no change gives 0.44. Against the blank, ten of the 11 shifts were too negative, and two of the three measured as positive weren't reproduced. The most negative shift was about twice the largest reported for it, and for the four new elements with negative measured shifts, differences were no better than predicting none. So the check supports a large change's direction, and not its size. Most measured doses are unknown, and two values are inferred from abstracts. The other elements, and the gap, thickness and energy, are unchecked.", "properties": {"threshold shift": {"bar": "missed, with differences between layers 0.32 V off, where 0.25 was allowed and predicting no change gives 0.44, and two of three measured positive shifts not reproduced", "least_change_taken_as_resolved": "0.75 V"}}}, "limits": "There is no silicon channel, gate metal or fixed charge, and the layer was put at the interface by hand. The potentials have no explicit long-range electrostatics. PET-MAD's energies favour large dipoles more than r²SCAN's do, so it probably exaggerates differences between layers. The slab's free faces can set its gap. The melt's height is fixed by an assumed volume for each oxide, which the added thickness mostly repeats.", "caution": "Some of these results are doubtful; see the notes after them.", "zero_of_the_shifts": "The blank only adds HfO₂ to HfO₂, which should shift nothing, yet its vacuum step lies 0.26 ± 0.05 V from that of the stack with no layer, for an unknown cause. So the zero of these shifts is unsure by about that much, and those from the blank were mostly more negative than the measured ones.", "cells": 128, "threshold_shift_V": {"mean": -0.98, "standard_error": 0.08}, "added_thickness_angstrom": {"mean": 2.804, "standard_error": 0.028}, "slab_gap_r2SCAN_plus_HSE06_opening_eV": {"mean": 4.806, "standard_error": 0.04}, "energy_per_cation_from_crystalline_oxide_eV": {"mean": -0.882, "standard_error": 0.03}, "single_cells_shifts_V": [-1.16, -1.02, -1.74, -1.72, -0.47, 1.04, -0.13, -1.25, -1.3, -2.39, -2.23, -1.82, -1.18, 0.09, -0.48, -0.53, -1.23, -0.01, -0.81, -0.05, -2.18, -1.68, -1.31, -1.51, 0.42, -1.11, -2.19, -2.4, -1.38, -0.04, -0.59, -1.29, -0.83, -0.9, -0.43, -1.63, -1.47, -1.49, -1.42, -1.41, -0.25, 0.2, -0.54, -1.06, -0.03, -0.11, 1.17, 0.16, -1.56, -1.29, 0.83, -0.46, -0.82, 0.47, 0.01, -1.41, -1.52, -3.04, -0.95, -2.05, 0.12, -0.81, -2.0, -1.95, -1.58, -0.02, -1.84, -0.82, -0.58, -0.48, -0.88, -1.6, -0.25, -1.02, -1.44, -2.55, -1.41, -0.2, -1.28, -0.77, -0.54, -0.92, -2.23, -0.99, -1.6, -1.11, -1.59, -0.17, -2.23, -1.33, -0.76, 0.03, -1.01, 2.05, -0.42, -0.6, -2.83, -0.91, -2.68, -0.55, -0.53, -2.43, -0.16, 0.12, 0.15, -1.43, -2.99, -0.82, -2.75, -0.91, -2.35, -2.15, -0.32, -0.93, 0.34, -1.0, -0.61, -0.76, -0.41, -0.27, -1.76, -0.89, -0.75, -1.76, -1.35, -1.63, -0.76, 0.87], "report": "Means over 128 cells, each ± its standard error. Learned potentials melted, quenched and relaxed them, and r²SCAN relaxed their middles further.\nThreshold shift from the blank: −0.98 ± 0.08 V. Single cells scatter by 0.91 V, with quartiles of −1.56, −0.94 and −0.43 V.\nThat is a dipole of −0.36 ± 0.03 D for each added cation, counted positive where the hafnia's side is positive.\nFrom the stack with no layer, the shift would be −0.72 ± 0.08 V. The check against measurements didn't settle which zero is better.\nFormal ionic charges on the same atoms, with no electronic screening, would give −1.29 ± 0.32 V from the blank.\nIn 4 of the cells, HSE06 at fixed atoms moves the shift by −0.04 ± 0.02 V. That isn't included.\nNo measured shift was compared for Ba.\nMeasured with Dy alone, in other stacks: about −0.25 V from a 1 nm cap, of which an unknown share reached the interface (Van Elshocht et al., Journal of Vacuum Science and Technology B 27, 209, 2009).\nBa: effective coordination number 5.5, with Ba–O bonds of 2.71 Å. Of its oxygens, 56% also bind Si and 49% Hf. Its depths have a standard deviation of 2.0 Å.\nDy: effective coordination number 5.3, with Dy–O bonds of 2.25 Å. Of its oxygens, 41% also bind Si and 61% Hf. Its depths have a standard deviation of 2.0 Å.\nAgainst the stack with no layer, Si–O–Si bridges change by −1.5 ± 0.2 a cell, and oxygens on just one Si by +3.2 ± 0.4. Against the blank, whose HfO₂ itself opens about two bridges, they change by +0.5 ± 0.2 and −0.9 ± 0.3.\nThickness added to the stack with no layer: +2.80 ± 0.03 Å. The melt was held 2.93 Å taller, by an assumed 40.3 Å³ for each added cation with its oxygen, so this thickness mostly repeats an input.\nGap of the whole slab: 4.81 ± 0.04 eV, against 5.09 in the blank. It is r²SCAN's mean of 3.83 eV, plus the 0.98 eV that HSE06 adds in 4 of the cells.\nIn r²SCAN the highest filled state lies 94% on O, with 29% in the two unmelted outer layers. In r²SCAN the lowest empty state lies 54% on O, 27% on Hf, 11% on Si, with 57% in the two unmelted outer layers. A state's shares are as our DFT code divides it among the atoms, and another division would give other shares.\nEnergy to take in a cation from BaO (space group 225, relaxed in r²SCAN in VASP) and Dy₂O₃ (space group 206, relaxed in r²SCAN in VASP): −0.88 ± 0.03 eV. It includes what the fast quench leaves in the glass.\nThe learned potential is poor for open 4f shells, so it melted Y in place of Dy, and only the DFT relaxation tells the two apart. There Dy is trivalent, with its 4f electrons held in the core, so their levels are left out of the gap.\nr²SCAN's root mean square force on the melted atoms was 0.25 eV/Å before it relaxed them. The largest force left in a cell has a median of 0.10 eV/Å, and is at most 2.45.", "notes_on_the_results": {"known_limit": "Where our DFT code holds a lanthanide's 4f shell in the core, it uses pslibrary's PAW files with an added f projector. That projector was set by agreement with VASP, so a repeat in VASP isn't wholly independent. "}, "run_times": ["melt and quench of 2 cells with the learned potential PET-MAD, 64 runs (162 atoms): 2,044 to 5,319 s each on 4 vCPUs (AMD EPYC, Intel Xeon).", "r²SCAN relaxation in our DFT code, 128 runs (162 atoms): 120 to 1,355 s each on 16 vCPUs (AMD EPYC, Intel Xeon).", "HSE06 single point in our DFT code, 4 runs (162 atoms): 487 to 841 s each on 16 vCPUs (AMD EPYC)."]}